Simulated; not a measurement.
{"formula": "C7H6ClNO5", "space_group": "P2_1", "property": "relaxed structure and formation energy", "method": {"name": "r²SCAN+rVV10", "program": "dft", "known_error": "On molecular and organic crystals with hydrogen in our tests, none with a Hubbard U, it put 14 formation energies 0.1 eV per atom below their measured enthalpies, and made volumes 5% too small, on average. Its competing phases and elements may have used any of our builds. Put on one zero, their energies agreed within 0.13 meV per atom in nine of ten, but about one magnetic run in fifty ended in another state."}, "notes": ["The hull is built from a list of measured and predicted phases of these elements, in the same method. Most of those were relaxed by a learned potential and then loosely by DFT, which in a few left the potential's cell as it was.", "The formation energy leaves out zero-point energy, which matters with so much hydrogen.", "The cohesive energy is relative to free atoms, and not to free molecules.", "An organic compound can lie far above the hull and still keep, since its bonds change only over high barriers.", "The groups are judged by their atoms' distances, and leave out bonds to metals.", "A label such as C1 counts that element's sites, in the structure's order.", "The formation energy is relative to graphite, H₂ molecules, O₂ molecules, N₂ molecules and Cl₂ molecules.", "Our list of phases has no other structure of this formula, so none was compared.", "In a crystal of molecules, the gap in r²SCAN+rVV10 was typically 35 to 45% narrower than by G₀W₀ in our tests."], "structure": {"cell": {"a": 5.056, "b": 9.455, "c": 8.228, "beta": 95.99}, "sites": [["C", "2a", -0.0004, 0, 0.2443], ["C", "2a", 0.015, 0.2596, 0.7488], ["C", "2a", 0.0875, 0.6207, 0.196], ["C", "2a", 0.1156, 0.1355, 0.1882], ["C", "2a", 0.1942, 0.5123, 0.648], ["C", "2a", 0.2079, 0.2599, 0.6398], ["C", "2a", 0.2961, 0.3893, 0.5886], ["H", "2a", 0.0202, 0.4188, 0.2185], ["H", "2a", 0.2574, 0.6162, 0.6129], ["H", "2a", 0.2846, 0.1616, 0.5971], ["H", "2a", 0.385, 0.221, 0.0674], ["H", "2a", 0.3682, 0.8614, 0.0484], ["H", "2a", 0.4308, 0.4481, 0.0505], ["O", "2a", 0.0437, 0.0138, 0.7495], ["O", "2a", 0.0255, 0.2483, 0.2316], ["O", "2a", 0.2717, 0.6113, 0.1122], ["O", "2a", 0.3101, 0.1215, 0.0985], ["O", "2a", 0.4842, 0.3539, 0.0192], ["N", "2a", 0.0902, 0.8767, 0.194], ["Cl", "2a", 0.4719, 0.8966, 0.5504]], "relaxed_in": "r²SCAN+rVV10", "before_relaxation": {"source": "a measured one from the Crystallography Open Database", "space_group": "P2_1", "cell": {"a": 5.179, "b": 9.476, "c": 8.5, "beta": 94.29}, "sites": [["C", "2a", 0.0004, 0, 0.2445], ["C", "2a", 0.0159, 0.2601, 0.7482], ["C", "2a", 0.0868, 0.6207, 0.1984], ["C", "2a", 0.1197, 0.1343, 0.1887], ["C", "2a", 0.193, 0.5131, 0.652], ["C", "2a", 0.2088, 0.2613, 0.6428], ["C", "2a", 0.2964, 0.3914, 0.5947], ["H", "2a", 0.0317, 0.4379, 0.2336], ["H", "2a", 0.2521, 0.6032, 0.6216], ["H", "2a", 0.2781, 0.176, 0.6051], ["H", "2a", 0.3656, 0.1985, 0.0752], ["H", "2a", 0.395, 0.8553, 0.033], ["H", "2a", 0.42, 0.4483, 0.047], ["O", "2a", 0.0377, 0.0141, 0.7421], ["O", "2a", 0.041, 0.2468, 0.2357], ["O", "2a", 0.2625, 0.6108, 0.1144], ["O", "2a", 0.3035, 0.1191, 0.095], ["O", "2a", 0.4877, 0.3511, 0.0214], ["N", "2a", 0.0899, 0.8764, 0.1951], ["Cl", "2a", 0.4685, 0.9, 0.539]]}}, "values": {"formation_energy_eV_per_atom": -0.593, "energy_above_hull_meV_per_atom": 194, "cohesive_energy_eV_per_atom": 5.01, "band_gap_eV": 3.85, "gap_is_direct": true, "least_direct_gap_eV": 3.85, "density_g_per_cm3": 1.86, "volume_Å3_per_atom": 9.78, "magnetic_order": "none", "covalent_groups_of_non_metals_per_formula_unit": {"C7H4ClNO4": 1, "H2O": 1}, "dimensions_of_bonding": 0, "is_polar": true, "nearest_neighbours_Å": {"H–O": 0.97, "C–H": 1.08, "C–O": 1.22, "C–N": 1.33, "C–C": 1.38, "C–Cl": 1.72}, "neighbours": {"C1 and C2": "1 N at 1.33 to 1.34 Å and 2 C at 1.39 to 1.50 Å", "C3 and C4": "2 O at 1.22 to 1.31 Å (125 to 126° apart) and 1 C at 1.50 Å", "C5 and C6": "1 H at 1.08 Å and 2 C at 1.38 to 1.39 Å (C–C–C 118°)", "C7": "2 C at 1.38 Å (120° apart) and 1 Cl at 1.72 Å", "H1": "1 O at 1.00 Å, facing 1 O at 1.62 Å (O–H···O 152°)", "H2 and H3": "1 C at 1.08 Å", "H4": "1 O at 1.06 Å, facing 1 O at 1.42 Å (O–H···O 178°)", "H5": "1 O at 0.98 Å, facing 1 N at 1.94 Å (O–H···N 177°)", "H6": "1 O at 0.97 Å, facing 1 O at 1.84 Å (O–H···O 170°)", "O1 and O4": "1 H at 1.00 to 1.06 Å and 1 C at 1.30 to 1.31 Å", "O2 and O3": "1 C at 1.22 to 1.23 Å", "O5": "2 H at 0.97 and 0.98 Å (109° apart)", "N": "2 C at 1.33 and 1.34 Å (117° apart)", "Cl": "1 C at 1.72 Å"}, "lowest_mixture_of_other_formulas": [{"formula": "CO2", "space_group": "Pa-3", "share_of_atoms": 0.3, "formation_energy_eV_per_atom": -1.384, "structure_is_from": "the Materials Project"}, {"formula": "NH4Cl", "space_group": "P-43m", "share_of_atoms": 0.3, "formation_energy_eV_per_atom": -0.706, "structure_is_from": "the Materials Project"}, {"formula": "C", "share_of_atoms": 0.25}, {"formula": "H2O", "space_group": "R-3", "share_of_atoms": 0.15, "formation_energy_eV_per_atom": -1.067, "structure_is_from": "the Materials Project"}], "energy_above_that_mixture_meV_per_atom": 194}, "measured": ["Measured at 120 K: a = 5.179 Å, b = 9.476 Å, c = 8.500 Å and β = 94.29° (Grossel et al., CrystEngComm, 2007; COD 7202620). The relaxed volume is 6.0% smaller. In the measured cell, the relaxed fractional coordinates put every atom but H within 0.11 Å of its measured place, and every H within 0.25 Å. A measured place of H is often rough, above all where it was found with X-rays, which hardly see H and put it too near the atom that it is bonded to.", "Measured: volume 10.40 Å³/atom (120 K, diffraction)."], "notes_on_the_results": {"notes": ["DFT reaches this structure both by itself and after a learned potential has taken the relaxation's first steps. No distortion of lower symmetry was looked for, except any that an order of spins or orbitals brings, so the crystal may be unstable against one.", "Its volume ends 6% smaller than in the measured structure from which it began. The calculation leaves out thermal and zero-point expansion.", "The strongest bonds, judged by their lengths, form separate C₇H₄O₄NCl and H₂O groups, and the shortest contact between those is H–O at 1.42 Å. Between atoms other than H it is O–O at 2.48 Å.", "No moments survive from a start with parallel spins.", "The band gap is direct, at the zone-boundary point k = (0, 0, 0.5). The valence bands are as high at a point near k = (0.37, 0, 0.37), to within 0.01 eV. Here k is in the reciprocal axes of the conventional cell."]}, "run_times": {"relaxation_and_ground_state": ["The learned potential PET-MAD, first guess at the structure, which DFT may not use (40 atoms): 27 s on 4 vCPUs (Intel Xeon).", "r²SCAN+rVV10 single point, 2 runs (40 atoms, 24 k-points, spin-polarised): 14 to 22 s each on 16 vCPUs (Intel Xeon).", "r²SCAN+rVV10 relaxation, 5 runs (40 atoms): from 12 s (24 k-points, 2 steps) to 50 s (24 k-points, 13 steps) on 16 vCPUs (Intel Xeon), summing to 2.4 min.", "r²SCAN+rVV10 single point with band energies, 3 runs (40 atoms, 24 k-points): from 16 s (bands at 10 k-points) to 47 s (bands at 70 k-points) on 16 vCPUs (Intel Xeon), summing to 83 s.", "Together these used 72 vCPU-minutes."]}}